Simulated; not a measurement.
{"formula": "Zn8Se7S", "space_group": "F-43m", "property": "phonon spectrum", "method": {"name": "harmonic phonons by finite displacements in r²SCAN", "program": "The DFT code for the forces and phonopy 4.13 for the interpolation, with our own scripts for the force constants and sums", "known_error": "In our tests of r²SCAN on insulators without moments, the highest optical frequency at Γ, without any longitudinal shift, was typically 1.3% from the measured one (91 crystals) and the entropy at 298 K 1.2% (62), with nine in ten within about 6 and 4%, but one soft polar mode was 30% too low."}, "notes": ["The force constants are from frozen waves at 3 distinct wavevectors, on a superlattice that is at least 15 Å across.", "The LO–TO splitting is from Born charges and ε∞ found by perturbation theory with r²SCAN.", "The optical frequencies at Γ are without the shift of the longitudinal modes.", "The sums over the modes are given whether or not the crystal survives to each temperature, and leave out anharmonicity and thermal expansion.", "An instability between the calculated wavevectors could be missed, as could a weak one to a uniform strain.", "The Debye temperature is that of a Debye spectrum with the same mean frequency, and can lie far from the usual one, which rests on the sound waves.", "The dispersion's lines are in the reciprocal axes of the conventional cell, and run from Γ up to the wave that doubles the primitive cell. A point with * is interpolated, which is least sure for the lowest branches, and can make a real mode imaginary. At ζ = 0 the longitudinal modes have their shift for that direction.", "The remaining notes are on the crystal's structure and ground state.", "The gap in r²SCAN is typically 20 to 30% too narrow, by our tests."], "structure": {"cell": {"a": 11.264}, "sites": [["Zn", "16e", 0.1252, 0.1252, 0.1252], ["Zn", "16e", 0.6216, 0.6216, 0.6216], ["Se", "4a", 0, 0, 0], ["Se", "24g", 0.5006, 0.25, 0.25], ["S", "4b", 0.5, 0.5, 0.5]], "relaxed_in": "r²SCAN", "starting_structure": "an ordered model of a disordered alloy, made by putting other elements into a structure from the Materials Project or the Crystallography Open Database and relaxing it with the learned potential PET-OMat"}, "values": {"has_imaginary_modes": false, "highest_frequency_cm-1": 295, "optical_frequencies_at_gamma_cm-1": [56, 56, 56, 56, 56, 58, 58, 58, 73, 73, 73, 76, 76, 76, 172, 177, 177, 177, 200, 200, 200, 200, 200, 200, 204, 204, 204, 205, 205, 205, 210, 210, 211, 211, 211, 215, 215, 215, 216, 218, 218, 218, 278, 278, 278], "highest_longitudinal_frequency_at_gamma_cm-1": 290, "frequencies_at_zone_boundary_cm-1": {"L": [45, 45, 46, 46, 68, 68, 68, 71, 74, 74, 89, 89, 89, 91, 91, 94, 114, 119, 159, 162, 162, 164, 164, 165, 203, 204, 204, 204, 204, 208, 210, 210, 211, 211, 212, 212, 212, 214, 216, 216, 224, 227, 227, 234, 239, 281, 281, 295], "X": [62, 62, 62, 62, 63, 63, 68, 68, 86, 86, 90, 90, 92, 92, 97, 99, 116, 122, 143, 148, 148, 149, 181, 181, 187, 187, 203, 204, 204, 208, 208, 210, 210, 211, 211, 213, 213, 214, 216, 220, 228, 230, 230, 236, 241, 285, 285, 294]}, "dispersion_cm-1": {"(ζ, 0, 0)": {"ζ = 0": [0, 0, 0, 56, 56, 56, 56, 56, 58, 58, 58, 73, 73, 73, 76, 76, 76, 172, 177, 177, 177, 200, 200, 200, 200, 200, 201, 204, 204, 204, 205, 205, 210, 211, 211, 211, 211, 215, 215, 215, 216, 217, 218, 218, 241, 278, 278, 290], "ζ = 1/2*": [36, 36, 59, 60, 61, 61, 63, 73, 73, 73, 74, 75, 75, 81, 81, 85, 88, 157, 162, 162, 162, 166, 191, 191, 192, 192, 204, 204, 204, 208, 208, 209, 209, 211, 211, 213, 215, 215, 216, 218, 223, 225, 225, 227, 242, 281, 281, 292], "ζ = 1": [62, 62, 62, 62, 63, 63, 68, 68, 86, 86, 90, 90, 92, 92, 97, 99, 116, 122, 143, 148, 148, 149, 181, 181, 187, 187, 203, 204, 204, 208, 208, 210, 210, 211, 211, 213, 213, 214, 216, 220, 228, 230, 230, 236, 241, 285, 285, 294]}, "(ζ, ζ, 0)": {"ζ = 0": [0, 0, 0, 56, 56, 56, 56, 56, 58, 58, 58, 73, 73, 73, 76, 76, 76, 172, 177, 177, 177, 200, 200, 200, 200, 200, 201, 204, 204, 204, 205, 205, 210, 211, 211, 211, 211, 215, 215, 215, 216, 217, 218, 218, 241, 278, 278, 290], "ζ = 1/2*": [36, 57, 60, 61, 68, 69, 71, 72, 74, 77, 79, 84, 84, 87, 88, 90, 96, 139, 144, 161, 161, 166, 167, 182, 195, 202, 203, 203, 204, 207, 210, 211, 211, 212, 212, 212, 215, 215, 216, 217, 225, 227, 229, 230, 238, 282, 285, 292], "ζ = 1": [62, 62, 62, 62, 63, 63, 68, 68, 86, 86, 90, 90, 92, 92, 97, 99, 116, 122, 143, 148, 148, 149, 181, 181, 187, 187, 203, 204, 204, 208, 208, 210, 210, 211, 211, 213, 213, 214, 216, 220, 228, 230, 230, 236, 241, 285, 285, 294]}, "(ζ, ζ, ζ)": {"ζ = 0": [0, 0, 0, 56, 56, 56, 56, 56, 58, 58, 58, 73, 73, 73, 76, 76, 76, 172, 177, 177, 177, 200, 200, 200, 200, 200, 201, 204, 204, 204, 205, 205, 210, 211, 211, 211, 211, 215, 215, 215, 216, 217, 218, 218, 241, 278, 278, 290], "ζ = 1/4*": [25, 25, 55, 55, 61, 62, 62, 64, 73, 73, 73, 74, 75, 75, 83, 83, 85, 155, 166, 168, 168, 180, 180, 181, 203, 203, 203, 205, 205, 207, 209, 209, 211, 211, 212, 212, 213, 215, 216, 216, 219, 222, 222, 227, 241, 280, 280, 293], "ζ = 1/2": [45, 45, 46, 46, 68, 68, 68, 71, 74, 74, 89, 89, 89, 91, 91, 94, 114, 119, 159, 162, 162, 164, 164, 165, 203, 204, 204, 204, 204, 208, 210, 210, 211, 211, 212, 212, 212, 214, 216, 216, 224, 227, 227, 234, 239, 281, 281, 295]}}, "density_of_states": {"bin_width_cm-1": 20, "percent_of_modes": [0, 1, 5, 16, 12, 1, 2, 4, 7, 4, 31, 10, 1, 0, 6]}, "mean_frequency_cm-1": 161, "mean_frequency_by_element_cm-1": {"Zn": 147, "Se": 163, "S": 257}, "debye_temperature_of_the_mean_frequency_K": 309, "widest_gap_cm-1": 36, "branch_groups": [{"branches": 45, "range_cm-1": [0, 242], "kinetic_energy_percent": {"Zn": 52, "Se": 46}}, {"branches": 3, "range_cm-1": [278, 295], "kinetic_energy_percent": {"S": 83, "Zn": 15}}], "zero_point_energy_meV_per_atom": 29.9, "vibrational_free_energy_meV_per_atom": {"50 K": 29, "100 K": 25, "200 K": 4, "298 K": -27, "600 K": -167, "1000 K": -411}, "vibrational_entropy_J_per_K_mol_atoms": {"50 K": 4.4, "100 K": 12.6, "200 K": 26.1, "298 K": 35.2, "600 K": 52.1, "1000 K": 64.7}, "isochoric_heat_capacity_J_per_K_mol_atoms": {"50 K": 7.9, "100 K": 16.1, "200 K": 22.0, "298 K": 23.5, "600 K": 24.6, "1000 K": 24.8}, "isochoric_specific_heat_at_298_K_J_per_g_K": 0.34, "mean_on_site_force_constant_N_per_m": {"Zn": 100, "Se": 144, "S": 134}, "rms_displacement_along_one_axis_at_298_K_Å": {"Zn": 0.112, "Se": 0.096, "S": 0.095}, "rms_displacement_along_one_axis_at_0_K_Å": {"Zn": 0.048, "Se": 0.042, "S": 0.05}}, "ground_state": {"method": "r²SCAN", "program": "dft", "energy_above_hull_meV_per_atom": 5, "magnetic_order": "none"}, "notes_on_the_results": {"notes": ["The zone's boundary is listed only where a wave doubles the cell. The softest mode there has 50% of its kinetic energy on Se and 49% on Zn, and moves the atoms mostly across the wavevector."]}, "run_times": {"this_property": ["r²SCAN single point (16 atoms, 4×4×4 k-mesh): 17 s on 4 vCPUs (AMD EPYC).", "r²SCAN single point, 26 runs: from 15 s (16 atoms, 4×4×4 k-mesh) to 35 s (32 atoms, 32 k-points) on 16 vCPUs (AMD EPYC), summing to 12 min.", "r²SCAN DFPT permittivity and Born charges with their ground state (16 atoms, 4×4×4 k-mesh, further k-points of its own for the field's response): 32 s on 16 vCPUs (AMD EPYC).", "phonopy, phonon spectrum and thermal properties from given force constants (16 atoms): 4 s on 4 vCPUs (Intel Xeon).", "phonopy, phonon density of states from given force constants (16 atoms): 2 s on 4 vCPUs (AMD EPYC).", "phonopy, phonon dispersion from given force constants (16 atoms): 2 s on 4 vCPUs (AMD EPYC).", "Together these used 3.3 vCPU-hours."]}}